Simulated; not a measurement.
{"formula": "VZnSn4", "space_group": "P4/mcc", "property": "magnetic ground state among collinear orders", "method": {"name": "r²SCAN", "program": "dft", "known_error": "On metals of V to Ni other than oxides and halides in our tests, it told rightly whether a magnet has a net moment or is an antiferromagnet in 82 of 96, made strong magnets' net moments 14% too large on average, and gave moments to 13 of 22 that have no magnetic order. Its competing phases and elements may have used any of our builds. Put on one zero, their energies agreed within 0.13 meV per atom in nine of ten, but about one magnetic run in fifty ended in another state."}, "notes": ["The moments are spins alone, and a site's is that within a sphere whose radius is about 0.4 of its atom's shortest bond.", "The values with spin–orbit coupling rest on a further run, with no atom moved and the spins started along c. All the others leave it out.", "r²SCAN puts grey tin, the reference for Sn, about 0.1 eV per atom too far below white tin, the metal (against the real difference in Mehl et al., arXiv:2010.07168). So a metal's formation energy can be about 0.1 eV too high for each Sn atom, as our fit to measured intermetallics also finds, with a wide scatter. That changes its energy above the hull only where elemental Sn is a competing phase.", "Plain r²SCAN's moments in the antiferromagnetic metals that we tested were about right where the measured ones are large, but 1 to 2 μB too high where those are about 2 μB or less. Plain r²SCAN also gives moments, small or large, to many metals that have no magnetic order."], "caution": "Some of these results are doubtful; see the notes after them.", "structure": {"cell": {"a": 6.863, "c": 5.559}, "sites": [["V", "2a", 0, 0, 0.25], ["Zn", "2c", 0.5, 0.5, 0.25], ["Sn", "8m", 0.1391, 0.3305, 0]], "relaxed_in": "r²SCAN", "starting_structure": "a calculated one from the Alexandria database"}, "values": {"magnetic_order": "antiferromagnetic", "kind_of_order_is_decided_in_this_method": true, "net_moment_μB_per_formula_unit": 0.0, "site_moments_μB": {"V": [1.64, -1.64]}, "with_spin_orbit": {"sizes_of_spin_moments_μB": {"V": 1.65}}, "without_it_on_the_same_k_points": {"sizes_of_spin_moments_μB": {"V": 1.66}}, "list_of_orders": [{"order": "the ground state's order (spins opposed in all of the V–V pairs at 2.74 Å and none at 6.86 Å)", "energy_meV_per_magnetic_atom": -29}, {"order": "no moments", "energy_meV_per_magnetic_atom": 0}, {"order": "spins opposed in all of the V–V pairs at 2.74 Å and half at 6.86 Å (0.6 μB on V)", "energy_meV_per_magnetic_atom": 0.3}]}, "ground_state": {"method": "r²SCAN", "program": "dft", "energy_above_hull_meV_per_atom": 149}, "notes_on_the_results": {"notes": ["By their coarse meshes of k-points, the list's energies can be several meV off.", "Spins are opposed in all of the V–V pairs at 2.78 Å. The spins form alternating (001) layers, 2.8 Å apart. Only some starts reach its moments, and DFT often gives such a metal moments that the real one lacks, so this one's may not be real.", "This is the lowest state found from 12 collinear starts. The list's distances and energies, per V, are from rougher runs with fewer k-points, on the structure relaxed from parallel spins. With the two compared states relaxed and with the full k-points, this state lies 40 meV per V below the state without moments."]}}